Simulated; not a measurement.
{"formula": "SrRuO3", "space_group": "R-3c", "property": "magnetic moments under pressure", "method": {"name": "r²SCAN, from cells of slightly less and more volume with the shape and atoms relaxed, at 0 K", "program": "dft", "known_error": "In our tests of r²SCAN on three strongly magnetic metals, the net moment's fall with pressure was within 12% of the measured one in two of them, but three times too small in YFe₂, and in 29 crystals whose d ln m/d ln V was 1 or more, another meta-GGA found no magnetic order in half, and typically differed by a factor of two in the rest."}, "notes": ["The remaining notes are on the crystal's structure and ground state.", "Without a U, r²SCAN can turn an insulating oxide or halide with moments into a metal.", "r²SCAN can give a metal moments that are too large, or that the real one lacks, and can choose the wrong order."], "caution": "Some of these results are doubtful; see the notes after them.", "structure": {"cell": {"a": 5.598, "c": 13.414}, "sites": [["Sr", "6a", 0, 0, 0.25], ["Ru", "6b", 0, 0, 0], ["O", "18e", 0.4471, 0, 0.25]], "relaxed_in": "r²SCAN", "starting_structure": "a calculated one from the Open Quantum Materials Database"}, "values": {"log_moment_slope_with_log_volume": 0.06, "hydrostatic_bulk_modulus_GPa": 190}, "measured": ["Measured on SrRuO3 (Pnma): bulk modulus 171.5 GPa (polycrystal, speeds of sound).", "Measured on SrRuO3 (Pnma): bulk modulus 171.7 GPa (polycrystal, 97% dense, ultrasonic pulse-echo).", "Measured on SrRuO3 (orthorhombic perovskite, Pnma): bulk modulus 192 GPa (powder, 300 K, high-pressure XRD equation of state)."], "ground_state": {"method": "r²SCAN", "program": "dft", "energy_above_hull_meV_per_atom": 0, "magnetic_order": "ferromagnetic"}, "notes_on_the_results": {"notes": ["With 2% less and more volume (steps of 0.02 in ln V), and the shape and atoms relaxed, in the same magnetic order, the pressure changes by +3.96 and −3.62 GPa, which is a bulk modulus of 190 GPa. Each 1% of volume changes a by 0.29% and c by 0.43%.", "The integral of the spin density's size, which is 0.41 μB per atom, changes by −0.12% when squeezed and by +0.12% when stretched, so d ln m/d ln V is 0.06. The net moment doesn't change.", "Its elastic constants didn't settle whether the structure is mechanically stable, and these results are for it with its symmetry kept.", "The remaining notes are on the crystal's structure and ground state.", "The crystal's relaxation began in space group C2/c with 10 atoms in the primitive cell, and ended within 0.03 Å of the higher symmetry of space group R-3c.", "The ground state leaves out spin–orbit coupling, which is strong on Ru, and can change or remove the moments, and with them the order and any gap."]}, "run_times": {"this_property": ["r²SCAN relaxation in a fixed cell, 9 runs (10 atoms, 9×9×9 k-mesh, spin-polarised): from 21 s (1 step) to 60 s (5 steps) on 16 vCPUs (AMD EPYC), summing to 6.0 min."]}}